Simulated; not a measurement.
{"series": "Monolayers of SnS's type, with X and Te above, Ge and Te below", "what_changes": "the element X", "about": "These values are gathered from the members' own records, and the series may have further members that aren't given here. A pair of members is compared in the methods that have both. The methods disagree on it if two put it in opposite orders, each by more than any stated margin, and it's otherwise too close to tell if one is within that margin. Signs are counted likewise. A percentage is null where the mean size is within the margin. Agreement between methods doesn't show that they're right.", "quantities": [{"quantity": "the size of the polarisation along x, in pC/m", "methods_and_checks": ["Plane-wave PAW DFT in VASP, for free-standing layers with static nuclei, each in its method's own structure. Any values in HSE06 or the RPA are instead single points on the r²SCAN+rVV10 structures. Each layer's type of structure is assumed, and it may never have been made in that form. The layer has two puckered planes, in a rectangular cell of 4 atoms. Its polar shift is the metals' along x (armchair), against the chalcogens that they face across the layer. The barrier is the top of the path over the polar form, with that form's lattice held. A free lattice could instead turn its polar axis by way of the form with the shift along the diagonal, which lies far lower. Polarisations, energies and gaps weren't checked against measurements. r²SCAN+rVV10's polar displacements are 21% off those measured in bulk crystals."], "members": [{"member": "GeTe", "note": "In r²SCAN another form lies lower. In r²SCAN+rVV10, r²SCAN, PBEsol and LDA its energies are single points with 20×20 k-points, which is finer than in most cases. Its own record lists a doubt.", "r²SCAN+rVV10": 387.0, "r²SCAN": 407.0, "PBEsol": 255.0, "HSE06": 376.0}, {"member": "SiGeTe₂ (Si and Te above, Ge and Te below)", "note": "In r²SCAN+rVV10, r²SCAN, PBEsol and LDA another form lies lower. In PBEsol and LDA its energies are single points with 20×20 k-points, which is finer than in most cases. Its own record lists a doubt.", "r²SCAN+rVV10": 427.0, "r²SCAN": 444.0, "PBEsol": 323.0, "HSE06": 416.0}], "agreement": {"margin": 2.0, "all methods": {"on_each_member's_sign": {"agree": 2, "disagree": 0}, "on_each_pair's_order": {"agree": 1, "disagree": 0}}, "r²SCAN against r²SCAN+rVV10": {"on_each_member's_sign": {"agree": 2, "disagree": 0}, "on_each_pair's_order": {"agree": 1, "disagree": 0}, "mean_difference": 18.5, "mean_absolute_difference_as_percent_of_the_mean_size": 4.5, "mean_absolute_difference_in_changes_between_members_as_percent_of_their_mean_size": 7.5}, "PBEsol against r²SCAN+rVV10": {"on_each_member's_sign": {"agree": 2, "disagree": 0}, "on_each_pair's_order": {"agree": 1, "disagree": 0}, "mean_difference": -118.0, "mean_absolute_difference_as_percent_of_the_mean_size": 29.0, "mean_absolute_difference_in_changes_between_members_as_percent_of_their_mean_size": 70.0}, "HSE06 against r²SCAN+rVV10": {"on_each_member's_sign": {"agree": 2, "disagree": 0}, "on_each_pair's_order": {"agree": 1, "disagree": 0}, "mean_difference": -11.0, "mean_absolute_difference_as_percent_of_the_mean_size": 2.7, "mean_absolute_difference_in_changes_between_members_as_percent_of_their_mean_size": 0.0}}}, {"quantity": "the barrier to uniform reversal with the lattice held, in meV per cell"}, {"quantity": "the energy with no polar shift over the polar form's, on that form's lattice, in meV per cell", "methods_and_checks": ["Plane-wave PAW DFT in VASP, for free-standing layers with static nuclei, each in its method's own structure. Any values in HSE06 or the RPA are instead single points on the r²SCAN+rVV10 structures. Each layer's type of structure is assumed, and it may never have been made in that form. The layer has two puckered planes, in a rectangular cell of 4 atoms. Its polar shift is the metals' along x (armchair), against the chalcogens that they face across the layer. The barrier is the top of the path over the polar form, with that form's lattice held. A free lattice could instead turn its polar axis by way of the form with the shift along the diagonal, which lies far lower. Polarisations, energies and gaps weren't checked against measurements. r²SCAN+rVV10's polar displacements are 21% off those measured in bulk crystals."], "members": [{"member": "GeTe", "note": "In r²SCAN another form lies lower. In r²SCAN+rVV10, r²SCAN, PBEsol and LDA its energies are single points with 20×20 k-points, which is finer than in most cases. Its own record lists a doubt.", "r²SCAN+rVV10": 115.08, "r²SCAN": 177.09, "PBEsol": 10.27, "HSE06": 121.49}, {"member": "SiGeTe₂ (Si and Te above, Ge and Te below)", "note": "In r²SCAN+rVV10, r²SCAN, PBEsol and LDA another form lies lower. In PBEsol and LDA its energies are single points with 20×20 k-points, which is finer than in most cases. Its own record lists a doubt.", "r²SCAN+rVV10": 146.84, "r²SCAN": 211.1, "PBEsol": 25.66, "HSE06": 174.62}], "agreement": {"margin": 0.5, "all methods": {"on_each_member's_sign": {"agree": 2, "disagree": 0}, "on_each_pair's_order": {"agree": 1, "disagree": 0}}, "r²SCAN against r²SCAN+rVV10": {"on_each_member's_sign": {"agree": 2, "disagree": 0}, "on_each_pair's_order": {"agree": 1, "disagree": 0}, "mean_difference": 63.1, "mean_absolute_difference_as_percent_of_the_mean_size": 48.2, "mean_absolute_difference_in_changes_between_members_as_percent_of_their_mean_size": 7.1}, "PBEsol against r²SCAN+rVV10": {"on_each_member's_sign": {"agree": 2, "disagree": 0}, "on_each_pair's_order": {"agree": 1, "disagree": 0}, "mean_difference": -113.0, "mean_absolute_difference_as_percent_of_the_mean_size": 86.3, "mean_absolute_difference_in_changes_between_members_as_percent_of_their_mean_size": 51.5}, "HSE06 against r²SCAN+rVV10": {"on_each_member's_sign": {"agree": 2, "disagree": 0}, "on_each_pair's_order": {"agree": 1, "disagree": 0}, "mean_difference": 17.1, "mean_absolute_difference_as_percent_of_the_mean_size": 13.1, "mean_absolute_difference_in_changes_between_members_as_percent_of_their_mean_size": 67.3}}}, {"quantity": "the polar shift along x, in Å", "methods_and_checks": ["Plane-wave PAW DFT in VASP, for free-standing layers with static nuclei, each in its method's own structure. Any values in HSE06 or the RPA are instead single points on the r²SCAN+rVV10 structures. Each layer's type of structure is assumed, and it may never have been made in that form. The layer has two puckered planes, in a rectangular cell of 4 atoms. Its polar shift is the metals' along x (armchair), against the chalcogens that they face across the layer. The barrier is the top of the path over the polar form, with that form's lattice held. A free lattice could instead turn its polar axis by way of the form with the shift along the diagonal, which lies far lower. Polarisations, energies and gaps weren't checked against measurements. r²SCAN+rVV10's polar displacements are 21% off those measured in bulk crystals."], "members": [{"member": "GeTe", "note": "In r²SCAN another form lies lower. In r²SCAN+rVV10, r²SCAN, PBEsol and LDA its energies are single points with 20×20 k-points, which is finer than in most cases. Its own record lists a doubt.", "r²SCAN+rVV10": 0.343, "r²SCAN": 0.393, "PBEsol": 0.183}, {"member": "SiGeTe₂ (Si and Te above, Ge and Te below)", "note": "In r²SCAN+rVV10, r²SCAN, PBEsol and LDA another form lies lower. In PBEsol and LDA its energies are single points with 20×20 k-points, which is finer than in most cases. Its own record lists a doubt.", "r²SCAN+rVV10": 0.355, "r²SCAN": 0.405, "PBEsol": 0.218}], "agreement": {"margin": 0.01, "all methods": {"on_each_member's_sign": {"agree": 2, "disagree": 0}, "on_each_pair's_order": {"agree": 1, "disagree": 0}}, "r²SCAN against r²SCAN+rVV10": {"on_each_member's_sign": {"agree": 2, "disagree": 0}, "on_each_pair's_order": {"agree": 1, "disagree": 0}, "mean_difference": 0.05, "mean_absolute_difference_as_percent_of_the_mean_size": 14.3, "mean_absolute_difference_in_changes_between_members_as_percent_of_their_mean_size": 0.0}, "PBEsol against r²SCAN+rVV10": {"on_each_member's_sign": {"agree": 2, "disagree": 0}, "on_each_pair's_order": {"agree": 1, "disagree": 0}, "mean_difference": -0.149, "mean_absolute_difference_as_percent_of_the_mean_size": 42.6, "mean_absolute_difference_in_changes_between_members_as_percent_of_their_mean_size": 191.7}}}, {"quantity": "the gap, in eV", "methods_and_checks": ["Plane-wave PAW DFT in VASP, for free-standing layers with static nuclei, each in its method's own structure. Any values in HSE06 or the RPA are instead single points on the r²SCAN+rVV10 structures. Each layer's type of structure is assumed, and it may never have been made in that form. The layer has two puckered planes, in a rectangular cell of 4 atoms. Its polar shift is the metals' along x (armchair), against the chalcogens that they face across the layer. The barrier is the top of the path over the polar form, with that form's lattice held. A free lattice could instead turn its polar axis by way of the form with the shift along the diagonal, which lies far lower. Polarisations, energies and gaps weren't checked against measurements. r²SCAN+rVV10's polar displacements are 21% off those measured in bulk crystals."], "members": [{"member": "GeTe", "note": "In r²SCAN another form lies lower. In r²SCAN+rVV10, r²SCAN, PBEsol and LDA its energies are single points with 20×20 k-points, which is finer than in most cases. Its own record lists a doubt.", "r²SCAN+rVV10": 0.93, "r²SCAN": 1.036, "PBEsol": 0.634, "PBEsol with spin–orbit coupling": 0.582, "HSE06": 1.182}, {"member": "SiGeTe₂ (Si and Te above, Ge and Te below)", "note": "In r²SCAN+rVV10, r²SCAN, PBEsol and LDA another form lies lower. In PBEsol and LDA its energies are single points with 20×20 k-points, which is finer than in most cases. Its own record lists a doubt.", "r²SCAN+rVV10": 0.658, "r²SCAN": 0.752, "PBEsol": 0.407, "PBEsol with spin–orbit coupling": 0.382, "HSE06": 0.897}], "agreement": {"margin": 0.02, "all methods": {"on_each_member's_sign": {"agree": 2, "disagree": 0}, "on_each_pair's_order": {"agree": 1, "disagree": 0}}, "r²SCAN against r²SCAN+rVV10": {"on_each_member's_sign": {"agree": 2, "disagree": 0}, "on_each_pair's_order": {"agree": 1, "disagree": 0}, "mean_difference": 0.1, "mean_absolute_difference_as_percent_of_the_mean_size": 12.6, "mean_absolute_difference_in_changes_between_members_as_percent_of_their_mean_size": 4.4}, "PBEsol against r²SCAN+rVV10": {"on_each_member's_sign": {"agree": 2, "disagree": 0}, "on_each_pair's_order": {"agree": 1, "disagree": 0}, "mean_difference": -0.274, "mean_absolute_difference_as_percent_of_the_mean_size": 34.4, "mean_absolute_difference_in_changes_between_members_as_percent_of_their_mean_size": 16.5}, "PBEsol with spin–orbit coupling against r²SCAN+rVV10": {"on_each_member's_sign": {"agree": 2, "disagree": 0}, "on_each_pair's_order": {"agree": 1, "disagree": 0}, "mean_difference": -0.312, "mean_absolute_difference_as_percent_of_the_mean_size": 39.3, "mean_absolute_difference_in_changes_between_members_as_percent_of_their_mean_size": 26.5}, "HSE06 against r²SCAN+rVV10": {"on_each_member's_sign": {"agree": 2, "disagree": 0}, "on_each_pair's_order": {"agree": 1, "disagree": 0}, "mean_difference": 0.245, "mean_absolute_difference_as_percent_of_the_mean_size": 30.9, "mean_absolute_difference_in_changes_between_members_as_percent_of_their_mean_size": 4.8}}}]}